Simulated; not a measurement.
{"formula": "La3BiSe6", "space_group": "Cmc2_1", "property": "electric field gradients and quadrupole couplings", "method": {"name": "r²SCAN+rVV10", "program": "dft", "known_error": "In our tests on 74 crystals, 83 quadrupole couplings of various elements lay typically 10% from the measured ones, and within 25% four times in five, though small ones can be far off."}, "notes": ["The gradients are for atoms at rest. Vzz is the tensor's principal value of largest size. A coupling is the size of eQVzz/h, for the isotope's tabulated quadrupole moment Q (Stone, IAEA, INDC(NDS)-0833, 2021, and for Bi arXiv:2503.19488). A site's number counts its element's sites in the structure's order. The gradients are calculated with harder PAW data than usual, which can change the gradients at elements other than Bi by about a tenth.", "Spin–orbit coupling is left out, which can move the gradients at and beside Bi. In our tests it moved some heavy elements' by next to nothing, and Bi's in Bi₂Se₃ by over half.", "The remaining notes are on the crystal's structure and ground state.", "Without spin–orbit coupling, the gap in r²SCAN+rVV10 of a compound of Pb, Bi or Po can be far wider than the real one, as it is in PbTe and Bi₂Te₃.", "With spin–orbit coupling a gap in r²SCAN+rVV10 is usually too narrow, so it needn't be nearer the real one than the gap without."], "caution": "Some of these results are doubtful; see the notes after them.", "values": {"sites": {"La1": {"Vzz_1e21_V_per_m2": 3.17, "asymmetry": 0.89, "isotope": "139La", "quadrupole_coupling_size_MHz": 15.8, "highest_NQR_line_MHz": 3.1}, "La2": {"Vzz_1e21_V_per_m2": -7.42, "asymmetry": 0.69, "isotope": "139La", "quadrupole_coupling_size_MHz": 36.9, "highest_NQR_line_MHz": 7.51}, "Bi": {"Vzz_1e21_V_per_m2": 7.11, "asymmetry": 0.58, "Vzz_axis": "towards a neighbouring Se", "isotope": "209Bi", "quadrupole_coupling_size_MHz": 72.5, "highest_NQR_line_MHz": 11.7}, "Se1": {"Vzz_1e21_V_per_m2": 16.3, "asymmetry": 0.1}, "Se2": {"Vzz_1e21_V_per_m2": 12.3, "asymmetry": 0.29}, "Se3": {"Vzz_1e21_V_per_m2": 1.65, "asymmetry": 0.66}, "Se4": {"Vzz_1e21_V_per_m2": 25.9, "asymmetry": 0.26}}}, "structure": {"cell": {"a": 11.533, "b": 14.451, "c": 7.329}, "sites": [["La", "4a", 0, 0.0972, 0], ["La", "8b", 0.185, 0.3992, 0.0965], ["Bi", "4a", 0, 0.324, 0.6147], ["Se", "4a", 0, 0.2675, 0.2442], ["Se", "4a", 0, 0.4919, 0.855], ["Se", "8b", 0.1645, 0.0303, 0.2957], ["Se", "8b", 0.1686, 0.2369, 0.8104]], "relaxed_in": "r²SCAN+rVV10", "starting_structure": "a calculated one from the Alexandria database"}, "ground_state": {"method": "r²SCAN+rVV10", "program": "dft", "energy_above_hull_meV_per_atom": 58, "magnetic_order": "none"}, "notes_on_the_results": {"notes": ["By Löwdin's projections, Bi's p orbital along the axis of Vzz holds 0.78 electrons, and the two across it 0.77 each on average. These counts move charge from anions to cations, so they compare only between sites with like neighbours, and to about 0.03 electron. In our tests an imbalance of under 0.2 electron followed the gradient poorly.", "Where the asymmetry is near 1, Vzz's sign and axis say little.", "The remaining notes are on the crystal's structure and ground state.", "The ground state's band edges weren't searched for again with spin–orbit coupling, so its gap with that may be too wide."]}, "run_times": {"this_property": ["r²SCAN+rVV10 single point with electric field gradients (20 atoms, 75 k-points, 800 eV cutoff): 93 s on 16 vCPUs (AMD EPYC).", "r²SCAN+rVV10 single point (20 atoms, 75 k-points): 39 s on 16 vCPUs (AMD EPYC).", "Together these used 35 vCPU-minutes."]}}